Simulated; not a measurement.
{"formula": "Ba3TiP3", "space_group": "Cmce", "property": "Bader charges", "method": {"name": "r²SCAN+rVV10, with Bader's analysis of the density", "program": "our DFT code", "known_error": "In our tests on over 100 crystals, our DFT code's and VASP's mean charges of an element differed by 0.01 e in the median, and by about 0.3 e at most, in perchlorates, where our DFT code's match a calculation with all the electrons."}, "notes": ["Sites are numbered by element in the order of the structure's list, and are given only where an element's atoms differ by 0.05 e or more.", "A Bader charge is not an oxidation state: in a salt it's usually smaller, and in an alloy it also counts how the atoms share the space.", "Our own script averages the atoms' charges, and gives any maximum of the density on a bond between two like atoms of a non-metal or metalloid to those atoms.", "Electrons between the atoms, as in an electride, count as an atom's unless the density has a maximum there."], "caution": "The crystal's structure or ground state is in some doubt; see the notes after the results.", "structure": {"cell": {"a": 19.279, "b": 6.841, "c": 12.993}, "sites": [["Ba", "8f", 0, 0.1517, 0.1619], ["Ba", "16g", 0.1773, 0.1786, 0.8671], ["Ti", "8d", 0.4173, 0, 0], ["P", "8f", 0, 0.2078, 0.4102], ["P", "16g", 0.1544, 0.183, 0.6179]], "relaxed_in": "r²SCAN+rVV10", "starting_structure": "a calculated one from the Alexandria database"}, "values": {"mean_charges_e": {"Ba": 1.29, "Ti": 1.42, "P": -1.76}, "charges_of_unlike_sites_e": {"P1": -1.72, "P2": -1.78}, "mean_basin_volumes_Å3": {"Ba": 29.7, "Ti": 11.3, "P": 37.9}}, "ground_state": {"method": "r²SCAN+rVV10", "program": "our DFT code", "energy_above_hull_meV_per_atom": 34, "magnetic_order": "ferromagnetic", "kind_of_order_is_decided_in_this_method": false}, "notes_on_the_results": {"notes": ["The remaining notes are on the crystal's structure and ground state.", "The magnetic order is undecided, since the lowest states are too close to rank with confidence. DFT often gives a metal weak moments that the real one lacks, so this one's may not be real.", "The ground state's Fermi level lies about 0.3 eV above a gap of about 0.4 eV, with 2 electrons between them for every 28 atoms."]}, "run_times": {"this_property": ["Our DFT code, r²SCAN+rVV10 single point with Bader charges (28 atoms, 144 k-points, spin-polarised): 2.2 min on 16 vCPUs (AMD EPYC)."]}}